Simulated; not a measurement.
{"formula": "Sr5O(PO4)3", "space_group": "P6_3/m", "property": "refractive index and optical absorption", "method": {"name": "r²SCAN by independent particles, moved to HSE06's gap, without excitons, local fields, phonons or spin–orbit coupling", "program": "dft", "known_error": "We have no test on magnets, and in our tests on 54 other crystals with direct gaps over 1.2 eV, it missed the refractive index measured below the gap by 3% on average."}, "notes": ["In a magnet one shift for all transitions is crude, and those within an ion's own shell, which colour many such crystals, are missing.", "The onsets share the error of HSE06's gap. We have no test on such magnets, and in our tests on 44 magnetic insulators of 3d metals HSE06 missed the measured gap by 0.7 eV on average.", "The remaining notes are on the crystal's structure and ground state.", "Where the moments lie on non-metals, the gap in r²SCAN can be far narrower than a hybrid functional's.", "r²SCAN can choose the wrong magnetic order, or give one to a crystal that really has none."], "values": {"refractive_index_at_long_wavelengths": 1.63, "electronic_permittivity": 2.66, "refractive_index_at_589_nm": 1.65, "refractive_index_at_589_nm_by_polarisation": {"across c": 1.65, "along c": 1.63}, "birefringence_at_long_wavelengths": 0.015, "birefringence_at_589_nm": 0.021, "abbe_number": 42, "onset_of_direct_absorption_at_1_per_μm_eV": 3.36, "onset_above_band_gap_eV": 0.09, "onset_of_direct_absorption_at_10_per_μm_eV": 9.09, "direct_absorption_at_589_nm_per_μm": 0, "efficiency_of_an_ideal_solar_cell_0.5_μm_thick_by_direct_absorption_percent": 1.8}, "structure": {"cell": {"a": 9.789, "c": 7.291}, "sites": [["Sr", "4f", "1/3", "2/3", 0.0002], ["Sr", "6h", 0.0143, 0.2606, 0.25], ["P", "6h", 0.401, 0.3669, 0.25], ["O", "2a", 0, 0, 0.25], ["O", "6h", 0.1463, 0.6658, 0.25], ["O", "6h", 0.5388, 0.1221, 0.25], ["O", "12i", 0.0862, 0.3468, 0.5784]], "relaxed_in": "r²SCAN", "starting_structure": "a calculated one from the Alexandria database"}, "ground_state": {"method": "r²SCAN", "program": "dft", "energy_above_hull_meV_per_atom": 23, "magnetic_order": "antiferromagnetic"}, "notes_on_the_results": {"notes": ["Every transition is moved up by 1.59 eV, which makes the least direct gap 3.36 eV, as in HSE06. The band gap in HSE06 is 3.28 eV, and without phonons nothing is absorbed between the two.", "The transition across r²SCAN's least direct gap, at A, is forbidden or nearly so: its Kane energy 2|p|²/m is under 0.01 eV. No transition at that point up to 3.0 eV higher has a mean Kane energy of 1 eV.", "The polarisations' onsets lie close together: their spread, from where one reaches 1 per μm to where all do, is 0.03 eV.", "Up to 10 eV, the mean ε₂, smoothed by 0.1 eV, has peaks of 0.37 at 3.5 eV and 0.12 at 6.2 eV."]}, "run_times": {"this_property": ["HSE06 single point with band energies (42 atoms, 3×3×3 k-mesh, bands at 6 k-points, spin-polarised): 2.4 min on 32 vCPUs (AMD EPYC).", "r²SCAN single point with independent-particle optics (42 atoms, 80 k-points, 321 bands, k·p interpolation between the k-points, spin-polarised): 2.5 min on 16 vCPUs (AMD EPYC).", "r²SCAN single point with independent-particle optics (42 atoms, 80 k-points, 1 k-point for the optics, 110 empty bands, spin-polarised): 77 s on 16 vCPUs (AMD EPYC).", "Together these used 2.3 vCPU-hours."]}}